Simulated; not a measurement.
{"formula": "RbLiTiCl6", "space_group": "P312", "property": "relaxed structure and formation energy", "method": {"name": "r²SCAN+rVV10", "program": "dft"}, "notes": ["A learned potential took the relaxation's first steps, and DFT finished it. No distortion of lower symmetry was looked for, except any that an order of spins or orbitals brings, so the crystal may be unstable against one.", "The hull is built from a list of measured and predicted phases of these elements, in the same method. Most of those were relaxed by a learned potential and then loosely by DFT, which in a few left the potential's cell as it was.", "In our tests the cohesive energies of 22 transition metals missed by 0.4 eV per atom on average, and a compound carries its elements' errors in proportion.", "Our list of phases has no other structure of this formula, so none was compared.", "The gap of a halide in r²SCAN+rVV10 is typically 25 to 35% too narrow, by our tests."], "values": {"formation_energy_eV_per_atom": -2.049, "energy_above_hull_meV_per_atom": 46, "cohesive_energy_eV_per_atom": 3.74, "band_gap_eV": 2.61, "gap_is_direct": false, "least_direct_gap_eV": 2.64, "density_g_per_cm3": 2.34, "volume_Å3_per_atom": 27.86, "magnetic_order": "none", "dimensions_of_bonding": 3, "is_polar": false, "nearest_neighbours_Å": {"Ti–Cl": 2.35, "Li–Cl": 2.52, "Rb–Cl": 3.23}, "neighbours": {"Rb": "6 Cl at 3.23 Å [RbCl₆ octahedron, angles 77 to 105°]", "Li": "6 Cl at 2.52 Å [LiCl₆ octahedron, angles 79 to 95°]", "Ti": "6 Cl at 2.35 Å [TiCl₆ octahedron, angles 86 to 95°]", "Cl": "1 Ti at 2.35 Å, 1 Li at 2.52 Å and 1 Rb at 3.23 Å"}, "shortest_distances_of_other_pairs_Å": {"Li–Ti": 3.66}, "lowest_mixture_of_other_formulas": [{"formula": "Rb2TiCl6", "space_group": "Fm-3m", "share_of_atoms": 0.5, "formation_energy_eV_per_atom": -2.192, "structure_is_from": "the Materials Project"}, {"formula": "TiCl4", "space_group": "C2/c", "share_of_atoms": 0.278, "formation_energy_eV_per_atom": -1.897, "structure_is_by_analogy": true}, {"formula": "LiCl", "space_group": "Fm-3m", "share_of_atoms": 0.222, "formation_energy_eV_per_atom": -2.126, "structure_is_from": "the Materials Project"}], "energy_above_that_mixture_meV_per_atom": 46}, "structure": {"cell": {"a": 6.344, "c": 7.193}, "sites": [["Rb", "1a", 0, 0, 0], ["Li", "1d", "1/3", "2/3", 0.5], ["Ti", "1f", "2/3", "1/3", 0.5], ["Cl", "6l", 0.3778, 0.0203, 0.6893]], "relaxed_in": "r²SCAN+rVV10", "before_relaxation": {"source": "a calculated one from the Alexandria database", "space_group": "P312", "cell": {"a": 6.528, "c": 7.271}, "sites": [["Rb", "1a", 0, 0, 0], ["Li", "1d", "1/3", "2/3", 0.5], ["Ti", "1f", "2/3", "1/3", 0.5], ["Cl", "6l", 0.3878, 0.0247, 0.6891]]}}, "notes_on_the_results": {"notes": ["Through its 6 Cl, Li shares edges with 3 Ti. Through its 6 Cl, Ti shares edges with 3 Li. That count leaves out Rb.", "The formation energy is relative to bcc Rb, bcc Li, ω-Ti (lower in r²SCAN+rVV10 than its usual form) and Cl₂ molecules.", "The TiCl₄ in the mixture lies 12 meV per atom below a measured form, which is in space group P2_1/c (COD 2201249).", "No moments survive from a start with parallel spins.", "The band gap is indirect, from a point near k = (0.33, 0.33, 0.39) to Γ. The least direct gap lies at M. Here k is in the reciprocal axes of the conventional cell."], "on_the_method": {"known_error": "On compounds with a large volume per atom in our tests, it missed measured formation enthalpies by 0.06 eV per atom and volumes by 1.7% on average. Its competing phases and elements may have used any of our builds. Put on one zero, their energies agreed within 0.13 meV per atom in nine of ten, but about one magnetic run in fifty ended in another state."}}, "run_times": {"relaxation_and_ground_state": ["The learned potential PET-MAD, first guess at the structure, which DFT may not use (9 atoms): 15 s on 4 vCPUs (AMD EPYC).", "r²SCAN+rVV10 single point, 2 runs (9 atoms): 7 s (192 k-points) and 16 s (4×4×4 k-mesh, spin-polarised) on 4 vCPUs.", "r²SCAN+rVV10 relaxation (9 atoms, 4×4×4 k-mesh, 5 steps): 9 s on 4 vCPUs (AMD EPYC).", "r²SCAN+rVV10 single point with band energies, 3 runs (9 atoms, 4×4×4 k-mesh): from 10 s (bands at 55 k-points) to 12 s (bands at 12 k-points) on 4 vCPUs, summing to 32 s.", "Together these used 5.3 vCPU-minutes."]}}